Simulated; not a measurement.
{"material": "amorphous Ge₄₇Te₂₇Se₂₆", "nominal_atomic_percent": {"Ge": 47.0, "Se": 26.0, "Te": 27.0}, "how_its_cells_were_made": "A learned potential (a NEP) cooled 6 melts of about 100 atoms (starting temperature 1200 K) at 0.7 to 2.1 K/ps, under 0.3 GPa, and another, PET-MAD, annealed them. VASP, in r²SCAN+rVV10 without spin, then relaxed each glass's atoms and volume at 0 K. The melts were cooled under a load, which was chosen to bring six trial glasses near their measured densities. So fast a quench leaves more disorder than a real glass has, and the composition may really crystallise or unmix.", "cell": "Number 6 of 6. One cell's values scatter about the glass's.", "atoms_in_the_cell": {"Ge": 47, "Se": 26, "Te": 27}, "structure": {"method": "A learned potential's quench, last relaxed in r²SCAN+rVV10 by our DFT code.", "cubic_cell_side_angstrom": 14.268, "positions_angstrom": {"Ge": [[13.33, 11.08, 8.65], [10.66, 3.63, 7.55], [12.47, 8.93, 2.0], [0.44, 14.2, 5.68], [2.38, 3.61, 6.01], [9.09, 6.89, 4.9], [5.91, 3.04, 5.46], [7.25, 14.04, 13.09], [13.14, 13.44, 7.58], [4.28, 8.51, 2.97], [2.9, 9.51, 9.05], [9.27, 0.36, 5.6], [2.95, 0.22, 6.08], [7.72, 9.94, 10.56], [10.61, 13.1, 11.03], [5.43, 2.61, 0.85], [1.86, 3.42, 0.2], [9.57, 6.89, 0.51], [7.86, 9.83, 3.08], [13.16, 2.86, 7.28], [6.54, 11.9, 7.09], [13.27, 9.45, 12.52], [3.22, 13.42, 9.49], [11.8, 1.39, 11.03], [14.09, 5.57, 11.36], [9.02, 3.1, 2.5], [12.58, 6.56, 8.52], [9.04, 6.87, 8.75], [12.67, 2.78, 0.58], [3.63, 10.07, 4.91], [11.37, 4.77, 13.84], [3.66, 4.33, 11.83], [10.92, 14.12, 0.76], [9.62, 13.06, 3.56], [7.68, 14.05, 9.64], [1.27, 11.29, 0.35], [10.72, 14.04, 7.48], [4.48, 6.13, 4.91], [4.8, 12.77, 1.6], [1.06, 6.86, 6.37], [7.32, 7.08, 12.31], [3.81, 0.22, 12.85], [1.4, 10.7, 4.13], [12.11, 10.1, 4.24], [5.44, 7.25, 9.54], [2.21, 7.71, 13.29], [10.99, 8.31, 5.63]], "Se": [[4.79, 12.39, 13.37], [1.98, 13.88, 11.47], [14.08, 9.81, 5.62], [8.93, 3.63, 14.17], [7.07, 7.89, 4.11], [7.1, 6.59, 0.33], [11.69, 12.36, 4.8], [11.3, 1.86, 2.37], [14.05, 2.15, 5.1], [2.06, 5.54, 4.38], [6.77, 5.39, 10.74], [3.64, 1.12, 8.21], [1.5, 10.03, 12.44], [9.8, 2.66, 5.42], [3.82, 1.8, 4.48], [13.02, 10.89, 0.48], [10.11, 1.61, 8.99], [8.23, 5.59, 6.62], [3.65, 4.94, 0.04], [5.68, 8.74, 11.71], [3.71, 8.65, 6.82], [4.57, 4.63, 6.97], [8.26, 11.35, 4.81], [10.81, 8.67, 7.97], [7.31, 8.65, 8.42], [0.27, 3.68, 1.89]], "Te": [[10.26, 5.57, 2.89], [5.46, 2.01, 11.92], [9.43, 12.04, 8.73], [9.19, 12.03, 12.99], [6.98, 0.35, 7.02], [13.94, 6.74, 13.82], [1.73, 11.78, 8.06], [11.54, 4.25, 11.26], [1.09, 3.17, 12.01], [14.02, 1.14, 9.14], [5.83, 10.17, 1.4], [9.82, 9.51, 1.38], [13.07, 12.02, 11.14], [5.79, 4.41, 3.1], [12.66, 6.21, 5.79], [5.5, 12.11, 9.8], [9.59, 8.24, 11.72], [6.97, 0.19, 1.54], [4.62, 12.51, 5.19], [0.68, 4.69, 8.19], [2.51, 6.7, 10.75], [0.88, 13.11, 3.3], [1.7, 9.08, 2.03], [9.51, 1.38, 13.11], [2.98, 1.1, 0.94], [13.34, 0.47, 13.74], [0.3, 8.44, 9.39]]}}, "density": {"method": "The volume that VASP's r²SCAN+rVV10 gave after the learned potential's quench.", "known_error": "It was about 4% under the measured density in 32 chalcogenide glasses and films.", "g_per_cm3": 5.09}, "thermal_conductivity": {"method": "Calculated by the harmonic theory of Allen and Feldman, in r²SCAN+rVV10 without spin, by our plane-wave PAW DFT code. That relaxed the cell's atoms again at its volume, to 0.003 eV/Å, and found its force constants by perturbation theory, at 300 eV and Γ. They were interpolated to 4×4×4 wavevectors, with the long-ranged forces of the Born charges. A mode's diffusivity sums its couplings to the others by the heat flux, and we gave that sum's delta function a Gaussian's standard deviation of 0.36 meV, which is four spacings of the lower half of the modes. The modes have Bose–Einstein statistics, and the structure is frozen at every temperature. Anharmonicity, the long free paths of sound waves, any electrons' heat and a film's interfaces are left out.", "known_error": "It usually reads low, and it failed its check on changes. For about 35 chalcogenide glasses and films at room temperature, it gave a median of about 0.75 of the measured value, and 0.6 to 1.15 for eight in ten. Most bulk selenides read about 0.7, as did Ge₂Sb₂Te₅, the best-measured film, while one laboratory's films and two Te-rich glasses mostly read high. It followed the changes among bulk Ge–Ga–Se glasses, but among like tellurides it did worse than assuming none. Other temperatures are unchecked, and many such glasses soften or crystallise below 600 K.", "at_300_k_w_per_m_k": 0.171, "along_x_y_and_z_at_300_k_w_per_m_k": [0.181, 0.166, 0.166], "by_temperature_w_per_m_k": {"100 K": 0.156, "150 K": 0.165, "200 K": 0.168, "250 K": 0.17, "300 K": 0.171, "400 K": 0.172, "500 K": 0.172, "600 K": 0.173}}, "dielectric_response": {"method": "Perturbation theory in r²SCAN+rVV10 by our DFT code, on one shifted k-point, with the ions' part from the harmonic modes at Γ. One soft mode can dominate that part in a cell.", "known_error": "These weren't checked against measurements, and defect levels in a quenched cell's gap can inflate them. In 99 chalcogenide cells the electronic constant was a median 6% above that of a method in VASP, and the static one 9%. In this cell, the program warned that the k-points may be too few for this response.", "electronic_dielectric_constant": 15.6, "static_dielectric_constant": 33.4, "mean_born_charges_e": {"Ge": 2.18, "Se": -2.18, "Te": -1.7}}, "notes_on_the_results": {"remarks": ["1 of the 6 melts showed Bragg peaks at first, and ended amorphous only when cooled again, faster."]}, "run_times": ["r²SCAN+rVV10 relaxation, perturbation theory with a field and Allen–Feldman sums in our DFT code (100 atoms): 1,098 s on 16 vCPUs (AMD EPYC)."]}